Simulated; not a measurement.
{"formula": "Bi3SnO7", "space_group": "C222_1", "property": "a calculation that gave no result", "of": {"calculation": "a slab", "settings": {"faces": 3, "most_electrons": 3000, "hybrid_electrons": 1200, "states": true, "thickness": 12, "hybrid": true}, "face": "(1 1 1)", "cut": "2 of 2"}, "method": {"name": "a slab, for the crystal as relaxed in r²SCAN", "program": "dft"}, "notes": ["The remaining notes are on the crystal's structure and ground state.", "The ground state's band edges weren't searched for again with spin–orbit coupling, so its gap with that may be too wide. The ground state's two gaps alone don't show whether spin–orbit coupling has inverted the bands.", "r²SCAN can choose the wrong magnetic order, or give one to a crystal that really has none."], "caution": "The crystal's structure or ground state is in some doubt; see the notes after the results.", "structure": {"cell": {"a": 7.804, "b": 10.763, "c": 7.667}, "sites": [["Bi", "4a", 0.0431, 0, 0], ["Bi", "8c", 0.2349, 0.2626, 0.7618], ["Sn", "4a", 0.5036, 0, 0], ["O", "4b", 0, 0.1378, 0.25], ["O", "4b", 0, 0.5693, 0.25], ["O", "4b", 0, 0.8549, 0.25], ["O", "8c", 0.1803, 0.3633, 0.0435], ["O", "8c", 0.2105, 0.3835, 0.4583]], "relaxed_in": "r²SCAN", "starting_structure": "a calculated one from the Alexandria database"}, "ground_state": {"method": "r²SCAN", "program": "dft", "energy_above_hull_meV_per_atom": 67, "magnetic_order": "antiferromagnetic"}, "notes_on_the_results": {"notes": ["The slab of (1 1 1) gave no values. A run needed more time or memory than it was given.", "The remaining notes are on the crystal's structure and ground state.", "In r²SCAN, a gap as narrow as this crystal's is often half the real one, or less.", "By the formula's charges, its Bi has a partly filled s shell, so in the real crystal those ions may split into two valences, and have no moments. In our tests the lowest forms of BaBiO₃, SrBiO₃ and BiO₂ had two Bi sites and no moments."]}, "run_times": {"this_calculation": ["The learned potential PET-OMat, first guess at the structure, which DFT may not use (44 atoms): 14 s on 4 vCPUs (AMD EPYC).", "The learned potential PET-OMat, screening and relaxations of candidate slabs, 6 runs: from 7 s (at most 96 atoms) to 10 min (at most 200 atoms, 8 faces) on 16 vCPUs, summing to 27 min.", "r²SCAN single point, 7 runs (spin-polarised, cell with vacuum): from 28 min (88 atoms, 35 k-points) to 4.9 h (220 atoms, 9 k-points) on 32 vCPUs (AMD EPYC), summing to 11 h.", "r²SCAN single point, 7 runs (spin-polarised): from 1.7 min (44 atoms, 60 k-points) to 45 min (88 atoms, 35 k-points, cell with vacuum) on 16 vCPUs, summing to 90 min.", "r²SCAN relaxation in a fixed cell, 6 runs (spin-polarised, cell with vacuum): from 53 min (88 atoms, 15 k-points, 4 steps) to 11 h (132 atoms, 15 k-points, 15 steps) on 16 vCPUs, summing to 18 h.", "r²SCAN relaxation in a fixed cell, 2 runs (spin-polarised, cell with vacuum): 3.7 h (88 atoms, 9 k-points, 12 steps) and 7.3 h (132 atoms, 15 k-points, 28 steps) on 32 vCPUs (AMD EPYC).", "r²SCAN single point with band energies, 2 runs (132 atoms, 35 k-points, spin-polarised, cell with vacuum): 72 min (bands at 14 k-points) and 2.2 h (bands at 17 k-points) on 32 vCPUs.", "r²SCAN single point with band energies, 2 runs (44 atoms, bands at 1 k-point, spin-polarised): 41 s (18 k-points) and 45 s (32 k-points) on 16 vCPUs (AMD EPYC).", "r²SCAN relaxation in a fixed cell, with its SCF unconverged (88 atoms, 9 k-points, spin-polarised, cell with vacuum): 30 min on 16 vCPUs (AMD EPYC).", "r²SCAN single point, with its SCF unconverged (220 atoms, 9 k-points, spin-polarised, cell with vacuum): 2.9 h on 32 vCPUs (AMD EPYC).", "r²SCAN single point, out of memory (220 atoms, 9 k-points, spin-polarised, cell with vacuum): 3 s on 32 vCPUs (AMD EPYC).", "r²SCAN single point, out of memory (220 atoms, 25 k-points, spin-polarised, cell with vacuum): 12 s on 16 vCPUs (AMD EPYC).", "r²SCAN relaxation in a fixed cell, unfinished (132 atoms, 6 k-points, spin-polarised, cell with vacuum): 7.2 h on 16 vCPUs (AMD EPYC).", "HSE06 single point with band energies, 2 runs (44 atoms, 18 k-points, spin-polarised): 7.4 min (bands at 3 k-points) and 22 min (bands at 7 k-points) on 32 vCPUs (AMD EPYC).", "Together these used 1345 vCPU-hours."]}}